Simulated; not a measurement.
{"material": "amorphous Al₇₉Sr₂₁ oxide", "nominal_atomic_percent": {"Al": 32.99, "O": 58.25, "Sr": 8.77}, "how_its_cells_were_made": "The learned potential PET-MAD-S 1.6 cooled 6 melts of about 102 atoms (starting temperature 3500 to 3700 K) at 77 to 82 K/ps, with its pressure corrected to DFT's, to 45% of their starting temperature, and then to 300 K in a few ps. VASP, in r²SCAN+rVV10 without spin, then relaxed each glass's atoms and volume at 0 K. Springs kept the hot anions from pairing. So fast a quench leaves more disorder than a real glass has, and the composition may really crystallise or unmix.", "cell": "Number 1 of 6. One cell's values scatter about the glass's.", "atoms_in_the_cell": {"Al": 34, "O": 60, "Sr": 9}, "structure": {"method": "A learned potential's quench, last relaxed in r²SCAN+rVV10 by our DFT code.", "cubic_cell_side_angstrom": 10.864, "positions_angstrom": {"Al": [[0.81, 0.24, 0.64], [5.52, 2.15, 9.74], [0.79, 2.89, 9.47], [0.81, 2.98, 6.27], [7.71, 3.55, 2.75], [8.81, 8.72, 8.27], [10.4, 8.08, 1.56], [3.49, 2.98, 5.41], [6.78, 10.49, 9.12], [1.37, 8.36, 4.08], [6.22, 1.44, 6.68], [6.49, 4.2, 5.13], [8.57, 9.49, 0.14], [2.55, 8.52, 7.04], [3.73, 1.45, 1.04], [8.8, 2.62, 5.06], [6.58, 4.41, 10.44], [5.56, 8.7, 7.73], [4.12, 7.49, 10.03], [6.27, 10.4, 1.45], [10.42, 7.94, 6.6], [9.01, 0.53, 2.7], [7.95, 8.74, 3.24], [1.98, 5.99, 2.42], [7.14, 6.81, 9.93], [3.36, 10.37, 9.49], [3.05, 0.56, 6.77], [3.56, 4.22, 10.34], [4.3, 3.85, 2.66], [1.72, 5.91, 5.79], [10.28, 4.84, 0.91], [7.25, 7.13, 5.97], [2.75, 8.84, 1.42], [8.45, 10.61, 5.62]], "O": [[2.39, 3.44, 9.42], [2.3, 0.21, 8.27], [6.03, 4.02, 3.07], [10.52, 9.55, 0.51], [6.92, 5.45, 6.27], [8.57, 8.39, 1.65], [8.68, 10.54, 9.44], [0.73, 4.75, 2.16], [8.65, 7.24, 7.08], [1.64, 7.44, 1.4], [0.02, 6.21, 6.22], [8.82, 4.09, 1.56], [10.44, 3.41, 5.09], [5.61, 7.37, 9.05], [6.3, 9.24, 2.8], [8.73, 10.17, 3.92], [6.33, 5.93, 0.43], [9.39, 9.47, 6.53], [2.65, 9.19, 3.17], [4.21, 1.08, 10.22], [4.96, 10.09, 8.65], [7.17, 9.32, 7.87], [10.48, 0.95, 1.93], [10.19, 6.54, 0.73], [8.14, 4.26, 4.33], [2.77, 6.79, 6.84], [5.63, 7.79, 6.27], [7.18, 2.78, 6.03], [1.98, 1.67, 5.83], [2.11, 4.17, 5.91], [3.34, 5.93, 10.12], [6.74, 2.73, 0.04], [10.67, 8.39, 8.31], [1.11, 8.66, 5.85], [0.09, 2.87, 7.83], [7.6, 5.21, 9.27], [4.98, 0.59, 1.93], [3.04, 8.47, 8.86], [4.45, 1.63, 6.37], [10.68, 8.17, 3.31], [3.99, 3.27, 0.98], [3.47, 9.79, 6.23], [3.46, 2.7, 3.67], [8.31, 1.99, 3.4], [7.78, 7.37, 4.29], [6.49, 1.35, 8.48], [10.58, 4.04, 10.26], [6.59, 9.76, 10.72], [5.1, 3.88, 9.43], [3.62, 5.45, 2.5], [4.25, 8.21, 0.76], [4.77, 4.16, 5.49], [0.37, 1.29, 10.12], [8.4, 7.99, 9.88], [2.1, 1.21, 1.46], [9.35, 1.19, 5.94], [1.75, 6.56, 4.12], [2.31, 9.98, 0.11], [7.99, 0.14, 1.36], [6.71, 0.07, 5.74]], "Sr": [[4.74, 5.52, 7.46], [4.7, 10.43, 4.22], [1.07, 2.45, 3.15], [10.73, 0.22, 7.93], [0.97, 6.97, 9.81], [5.57, 6.88, 2.44], [9.0, 1.94, 10.79], [9.9, 5.82, 3.92], [9.07, 4.81, 7.49]]}}, "density": {"method": "The volume that VASP's r²SCAN+rVV10 gave after the learned potential's quench.", "known_error": "It was 4% from the measured density (root mean square) in 45 oxide glasses and dense films.", "g_per_cm3": 3.45}, "thermal_conductivity": {"method": "Calculated by the harmonic theory of Allen and Feldman, in r²SCAN+rVV10 without spin, by our plane-wave PAW DFT code. That relaxed the cell's atoms again at its volume, to 0.003 eV/Å, and found its force constants by perturbation theory, at 500 eV and Γ. They were interpolated to 4×4×4 wavevectors, with the long-ranged forces of the Born charges. A mode's diffusivity sums its couplings to the others by the heat flux, and we gave that sum's delta function a Gaussian's standard deviation of 1.3 meV, which is four spacings of the lower half of the modes. The modes have Bose–Einstein statistics, and the structure is frozen at every temperature. Anharmonicity, the long free paths of sound waves, any electrons' heat and a film's interfaces are left out.", "known_error": "It usually reads low, and it failed its check on films. For about 55 bulk oxide glasses at room temperature, it gave a median 0.8 of the measured value, and 0.65 to 1.1 for eight in ten. About a quarter of those were measured as diffusivities, which we multiplied by our own heat capacities. For 19 oxide and nitride films the median was 0.8 too, but that range was 0.5 to 1.6, and it predicted the changes between one laboratory's films no better than assuming none. In–Zn and In–Ga–Zn oxides read 0.45 to 0.75, and no oxide of Hf or Zr could be checked. Other temperatures are nearly unchecked, and the cold values can be much lower still, as Si₃N₄'s was at 100 K.", "at_300_k_w_per_m_k": 1.07, "along_x_y_and_z_at_300_k_w_per_m_k": [1.13, 1.06, 1.03], "by_temperature_w_per_m_k": {"100 K": 0.458, "150 K": 0.686, "200 K": 0.856, "250 K": 0.981, "300 K": 1.07, "400 K": 1.19, "500 K": 1.26, "600 K": 1.3}}, "dielectric_response": {"method": "Perturbation theory in r²SCAN+rVV10 by our DFT code, on a shifted 2×2×2 mesh, with the ions' part from the harmonic modes at Γ. One soft mode can dominate that part in a cell.", "known_error": "These weren't themselves checked against measurements. In 356 oxide cells both constants were a median 2% above those of a method in VASP, whose static constant erred by about 25% against measured oxides. That one was 1.6 to 1.8 times too high for five of nine films with much La or Zr, and only 0.4 to 0.6 of the four highest measured constants, those of Nb₂O₅, SrTa₂O₆, LaLuO₃ and a bismuth borate.", "electronic_dielectric_constant": 2.83, "static_dielectric_constant": 9.02, "mean_born_charges_e": {"Al": 2.64, "O": -1.86, "Sr": 2.45}}, "run_times": ["r²SCAN+rVV10 relaxation, perturbation theory with a field and Allen–Feldman sums in our DFT code (103 atoms): 472 s on 16 vCPUs (AMD EPYC)."]}